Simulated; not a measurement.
{"formula": "Sc2CoAs2", "space_group": "P6_3/mmc", "property": "magnetic moments under pressure", "method": {"name": "r²SCAN, from cells of slightly less and more volume with the shape and atoms relaxed, at 0 K", "program": "dft", "known_error": "In our tests of r²SCAN on three strongly magnetic metals, the net moment's fall with pressure was within 12% of the measured one in two of them, but three times too small in YFe₂, and in 29 crystals whose d ln m/d ln V was 1 or more, another meta-GGA found no magnetic order in half, and typically differed by a factor of two in the rest."}, "notes": ["The remaining notes are on the crystal's structure and ground state.", "r²SCAN puts the magnetic metals Cr, Fe and Co too low in energy beside many of their compounds, so one that has been made can seem unstable, most of all where that element is among its competing phases.", "A non-collinear magnetic order, of which none was calculated, may be lower.", "r²SCAN can give a metal moments that are too large, or that the real one lacks, and can choose the wrong order."], "caution": "Some of these results are doubtful; see the notes after them.", "values": {"log_moment_slope_with_log_volume": 1.28, "hydrostatic_bulk_modulus_GPa": 99.6}, "structure": {"cell": {"a": 4.061, "c": 12.265}, "sites": [["Sc", "4f", "1/3", "2/3", 0.6177], ["Co", "2b", 0, 0, 0.25], ["As", "2a", 0, 0, 0], ["As", "2c", "1/3", "2/3", 0.25]], "relaxed_in": "r²SCAN", "starting_structure": "a calculated one from the Alexandria database"}, "ground_state": {"method": "r²SCAN", "program": "dft", "energy_above_hull_meV_per_atom": 145, "magnetic_order": "antiferromagnetic"}, "notes_on_the_results": {"notes": ["With 2% less and more volume (steps of 0.02 in ln V), and the shape and atoms relaxed, in the same magnetic order, the pressure changes by +2.07 and −1.92 GPa, which is a bulk modulus of 99.6 GPa. Each 1% of volume changes a by 0.21% and c by 0.58%.", "The integral of the spin density's size, which is 0.31 μB per atom, changes by −2.64% when squeezed and by +2.48% when stretched, so d ln m/d ln V is 1.28.", "Its elastic constants didn't settle whether the structure is mechanically stable, and these results are for it with its symmetry kept."]}, "run_times": {"this_property": ["r²SCAN relaxation in a fixed cell, 6 runs (20 atoms, 270 k-points, spin-polarised): from 34 s (4 steps) to 86 s (2 steps) on 16 vCPUs, summing to 6.7 min."]}}